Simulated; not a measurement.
{"formula": "MgGaVO4", "space_group": "P4_122", "property": "electronic permittivity and Born charges", "method": {"name": "HSE06 perturbation theory, with the ions held, on the structure from r²SCAN+U (U = 1 eV on V), in its magnetic order", "program": "dft", "known_error": "In our tests of HSE06 on 15 magnetic insulators, beside four in which it gave no value or didn't finish, the electronic permittivity was typically 6% from the measured one, and no crystal's mean error was much over 10%, except in two compounds of Eu, whose values were 20 and 51% too high."}, "notes": ["The indices and the reflectance, at normal incidence, hold well below the gap and above the vibrations, and the polarisability is by Clausius and Mossotti's relation. A single permittivity is a mean over directions, and the single index and the reflectance follow from the mean electronic permittivity. The principal indices are listed lowest first, and the birefringence is their spread.", "Tensors have x along a and y in the plane of a and b, and a Born tensor is that of the atom at its site's listed position, with a row for each direction of the field. An element's sites are numbered in the structure's order.", "The structure's stability wasn't tested in HSE06.", "The remaining notes are on the crystal's structure and ground state.", "In our tests on oxides, the gap in r²SCAN with a U missed measured ones by 0.5 eV on average, and was about as often too wide as too narrow.", "r²SCAN+U can choose the wrong magnetic order, or give one to a crystal that really has none."], "caution": "Some of these results are doubtful; see the notes after them.", "values": {"electronic_permittivity": 3.83, "refractive_index": 1.96, "principal_refractive_indices": [1.926, 1.97, 1.97], "birefringence": 0.044, "reflectance_below_the_gap": 0.105, "electronic_polarisability_Å3_per_formula_unit": 8.35, "electronic_permittivity_tensor": [[3.88, 0, 0], [0, 3.88, 0], [0, 0, 3.71]], "born_charges_e": [{"site": "Mg", "mean": 2.03, "tensor": [[2.3, 0, -0.15], [0, 1.78, 0], [-0.06, 0, 2.02]]}, {"site": "Ga", "mean": 3.1, "tensor": [[3.15, -0.05, 0.28], [-0.05, 3.15, -0.28], [-0.09, 0.09, 3.01]]}, {"site": "V", "mean": 3.3, "tensor": [[3.35, 0, 0.16], [0, 3.68, 0], [0.05, 0, 2.88]]}, {"site": "O1", "mean": -2.13, "tensor": [[-2.68, -0.51, -0.33], [-0.44, -2.01, -0.07], [-0.34, -0.09, -1.7]]}, {"site": "O2", "mean": -2.09, "tensor": [[-1.82, 0.4, 0.01], [0.41, -2.2, -0.19], [-0.06, -0.23, -2.25]]}]}, "structure": {"cell": {"a": 5.863, "c": 8.391}, "sites": [["Mg", "4a", 0, 0.2485, 0], ["Ga", "4c", 0.2486, 0.2486, 0.375], ["V", "4b", 0.5, 0.2501, 0], ["O", "8d", 0.0127, 0.2567, 0.7522], ["O", "8d", 0.2555, 0.4904, 0.9956]], "relaxed_in": "r²SCAN+U (U = 1 eV on V)", "starting_structure": "a calculated one from the Open Quantum Materials Database"}, "ground_state": {"method": "r²SCAN+U", "program": "dft", "energy_above_hull_meV_per_atom": 0, "magnetic_order": "antiferromagnetic"}, "notes_on_the_results": {"notes": ["Where the gap without exact exchange is narrow or closed, as it is here, HSE06's electronic permittivity can be far off."]}, "run_times": {"this_property": ["HSE06 single point (28 atoms, 3×3×3 k-mesh, spin-polarised): 5.2 min on 16 vCPUs (Intel Xeon).", "HSE06 DFPT permittivity and Born charges with their ground state (28 atoms, 3×3×3 k-mesh, further k-points of its own for the field's response, spin-polarised): 10 min on 32 vCPUs (Intel Xeon).", "Together these used 6.9 vCPU-hours."]}}